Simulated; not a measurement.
{"formula": "NdMnB4", "space_group": "Pbam", "property": "surface energy and work function", "of": {"face": "(0 1 0)", "terminations": ["2 B, with Nd at 0.40 Å beneath it as cut", "2 B, with Nd at 0.41 Å beneath it as cut"]}, "method": {"name": "r²SCAN on a slab", "program": "our DFT code", "known_error": "In our r²SCAN tests on four faces of Fe and Ni, work functions were 0.25 to 1.0 eV too low, and Fe's mean surface energy matched measurement; other magnets' are untested."}, "notes": ["The slab was started in the crystal's magnetic order, and no other was tried at the face.", "The surface stress is rough: in our test on one face of a metal, it went from 0.8 to 1.9 N/m with the mesh and the thickness.", "The moments are sizes, for each element's outermost atoms, however deep those lie. Each is within a sphere whose radius is about 0.4 of its atom's shortest bond, so a change in that bond at the face changes the value by that alone.", "The cut breaks 37.4 Nd–B (2.73 to 2.79 Å), 9.3 B–B (1.92 to 1.94 Å), 9.3 Nd–Mn (3.09 to 3.10 Å) and 9.3 Nd–Nd (3.80 to 3.83 Å) bonds per nm², for the two new faces together.", "The slab's two sides differ, so its energy and stress are their means, and any pair of numbers is in the order of the terminations.", "The slab is bare and stoichiometric. A learned potential (PET-OMat) chose its cut and starting positions, from which r²SCAN relaxed it, with its middle held. A reconstruction may have been missed, and no other thickness was tried.", "The remaining notes are on the crystal's structure and ground state.", "Nd is calculated as trivalent, with its 4f electrons held in the core, so their moment and levels are left out. Its PAW file is pslibrary's, regenerated with an added f projector that was set by agreement with VASP.", "r²SCAN can give a metal moments that are too large, or that the real one lacks, and can choose the wrong order."], "caution": "The crystal's structure or ground state is in some doubt; see the notes after the results.", "values": {"mean_surface_energy_J_per_m2": 2.37, "work_function_eV": [3.75, 3.73], "mean_tensile_surface_stress_averaged_over_directions_N_per_m": 0.6, "outer_atoms_move_out_from_slab_middle_A": [{"B": -0.16}, {"B": -0.16}], "moment_within_spheres_of_topmost_atoms_μB": [{"Mn": 2.44}, {"Mn": 2.43}], "their_moment_within_spheres_in_the_crystal_μB": [{"Mn": 2.55}, {"Mn": 2.49}]}, "structure": {"cell": {"a": 6.058, "b": 11.755, "c": 3.536}, "sites": [["Nd", "4g", 0.1253, 0.1513, 0], ["Mn", "4g", 0.1314, 0.4147, 0], ["B", "4h", 0.0222, 0.688, 0.5], ["B", "4h", 0.111, 0.5455, 0.5], ["B", "4h", 0.1411, 0.9669, 0.5], ["B", "4h", 0.2198, 0.8168, 0.5]], "relaxed_in": "r²SCAN", "starting_structure": "a calculated one from the Materials Project", "slab": {"atoms": 48, "thickness_A": 11.8, "surface_cell": {"a": 3.54, "b": 12.12, "gamma": 90.0}}}, "ground_state": {"method": "r²SCAN", "program": "our DFT code", "energy_above_hull_meV_per_atom": 36, "magnetic_order_without_4f_moments": "antiferromagnetic"}, "notes_on_the_results": {"notes": ["The remaining notes are on the crystal's structure and ground state.", "Learned potentials relaxed some other structures of this formula and put them higher, and DFT didn't calculate them, so one may still be lower."]}, "run_times": {"this_property": ["The learned potential PET-OMat, first guess at the structure, which DFT may not use (48 atoms): 8 s on 4 vCPUs (AMD EPYC).", "The learned potential PET-OMat, screening and relaxations of candidate slabs, 4 runs: from 99 s (at most 96 atoms, 1 face) to 6.6 min (at most 200 atoms, 8 faces) on 16 vCPUs (AMD EPYC), summing to 15 min.", "Our DFT code, r²SCAN relaxation in a fixed cell, 3 runs (spin-polarised, cell with vacuum): from 1.8 min (48 atoms, 33 k-points, 5 steps) to 7.1 min (96 atoms, 22 k-points, 5 steps) on 16 vCPUs (AMD EPYC), summing to 11 min.", "Our DFT code, r²SCAN single point, 6 runs (spin-polarised): from 76 s (48 atoms, 480 k-points) to 7.3 min (96 atoms, 48 k-points, cell with vacuum) on 16 vCPUs (AMD EPYC), summing to 18 min.", "Together these used 12 vCPU-hours.", "These runs were for 3 cuts of its faces together."]}}